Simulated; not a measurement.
{"material": "amorphous Al₄₇Mg₂₁Ca₂₀Si₁₂ oxynitride with 15% N", "family": "silicate glasses and oxynitrides", "design": {"base": "Al", "second": "Ca", "second_percent": 20, "third": "Si", "third_percent": 12, "fourth": "Mg", "fourth_percent": 21, "nitrogen": 15}, "nominal_atomic_percent": {"Al": 20.79, "Ca": 8.85, "Mg": 9.29, "N": 8.36, "O": 47.4, "Si": 5.31}, "method": "One cell of this glass, which learned potentials quenched from the melt and DFT then relaxed. One cell's values scatter about the glass's. Springs kept the hot anions from pairing. So fast a quench leaves more disorder than a real glass has, and the composition may really crystallise or unmix. VASP then calculated the cells in r²SCAN+rVV10 at one k-point, without spin. A cell counts as relaxed if no force is over 0.15 eV/Å. A learned potential proposes how the ions follow a strain or a field, and directions in which it slides are pinned. That can leave one cell's modulus a fifth too high. The moduli are Voigt's averages, an upper bound. Neighbours are counted within 1.32 times the cation's usual distance to its three nearest anions, and their means are over the cations. The mean bond length averages each kind of bond's median. The formation energy is from the elements' crystals and molecules, whose runs had their own cutoff and k-meshes, with no correction. The electrons' responses are plain r²SCAN's. The spectrum is of independent electrons on a finer mesh, with the empty bands raised by HSE06's shift. Tauc's line is fitted where α is 30,000 to 200,000 per cm, and no gap is given where it ends well below the cells' lowest transitions. The index is at 633 nm, from ε∞ in a finite field, with that spectrum's dispersion.", "check_against_measurements": {"summary": "Against measurements on dense films and bulk glasses of oxides and oxynitrides, this method's mean error, and its root-mean-square error in a change, were: density 1% low and 5% (45 cases); Young's modulus 18% low and 21% (29 cases); index 1% high and 3% (34 cases); dielectric constant κ 3% low and 37% (76 cases); Tauc gap 13% low and 23% (31 cases, and 1 with no value). Over amorphous materials of all sorts, they were 1% high and 2% for 50 bond lengths, and 1% high and 13% for 53 coordination numbers. No formation energy or thermal conductivity was compared.", "properties": {"density": {"bar": "met", "least_change_taken_as_resolved": "12%"}, "Young's modulus": {"bar": "missed, with an error in a change of 21% (23% among films), against a bar of 11% and 64% for predicting no change", "least_change_taken_as_resolved": "26%"}, "refractive index": {"bar": "missed, with an error in a change of 4.1% among films, against a bar of 3.5% and 19% for predicting no change", "least_change_taken_as_resolved": "7%"}, "dielectric constant κ": {"bar": "missed, with an error in a change of 37% (45% among films), against a bar of 15% and 90% for predicting no change", "least_change_taken_as_resolved": "57%"}, "Tauc gap": {"bar": "missed, with an error in a change of 23%, against a bar of 9% and 39% for predicting no change", "least_change_taken_as_resolved": "26%"}, "mean bond length": {"bar": "missed, with an error in a change of 2.7% among films, against a bar of 2% and 22% for predicting no change", "least_change_taken_as_resolved": "4%"}, "mean coordination number": {"bar": "missed, with an error in a change of 13% (15% among films), against a bar of 10% and 69% for predicting no change", "least_change_taken_as_resolved": "17%"}}}, "atoms_in_the_cell": {"Al": 20, "Ca": 9, "Mg": 9, "N": 8, "O": 46, "Si": 5}, "density_g_per_cm3": 2.91, "youngs_modulus_gpa": 114.184, "mean_coordination": 4.651, "mean_bond_length_angstrom": 2.014, "formation_energy_ev_per_atom": -2.834, "static_dielectric_constant": 9.889, "refractive_index": 1.734, "tauc_gap_ev": 4.201, "bulk_modulus_gpa": 92.887, "shear_modulus_gpa": 44.083, "electronic_dielectric_constant": 2.94, "hse06_gap_between_levels_at_gamma_ev": 4.063, "failures": [], "structure_from_the_learned_potential": {"cubic_cell_side_angstrom": 10.64, "positions_angstrom": {"Al": [[5.435, 5.162, 2.133], [4.61, 5.66, 9.656], [7.438, 8.617, 9.247], [8.954, 0.444, 0.762], [10.437, 4.98, 9.818], [4.782, 2.218, 3.666], [5.288, 0.339, 8.478], [6.611, 0.163, 0.165], [0.446, 0.751, 5.888], [5.903, 0.502, 5.413], [1.726, 7.02, 9.082], [4.293, 8.298, 8.13], [4.519, 9.138, 0.233], [7.205, 2.482, 2.755], [2.71, 3.707, 9.52], [0.545, 6.532, 3.915], [3.288, 4.855, 4.33], [3.273, 7.469, 2.577], [0.74, 0.757, 0.976], [2.255, 10.437, 8.849]], "Ca": [[9.406, 7.941, 1.025], [9.996, 9.531, 3.939], [1.745, 8.691, 6.337], [3.157, 2.257, 6.47], [0.322, 2.135, 8.527], [8.671, 2.371, 5.421], [6.069, 5.469, 6.326], [9.3, 6.926, 6.806], [1.965, 5.345, 1.284]], "Mg": [[6.753, 10.248, 2.907], [5.622, 3.239, 10.015], [0.793, 4.446, 6.583], [3.228, 5.282, 7.485], [1.239, 3.134, 3.972], [7.205, 7.476, 3.826], [7.495, 5.415, 0.033], [2.959, 0.052, 3.67], [8.347, 10.623, 7.508]], "N": [[3.874, 5.766, 2.884], [5.52, 9.201, 9.201], [0.473, 2.563, 5.729], [8.18, 10.164, 10.066], [2.555, 8.6, 8.724], [8.67, 3.592, 2.94], [6.699, 1.515, 4.166], [5.566, 5.082, 0.364]], "O": [[6.025, 9.527, 4.669], [9.779, 6.102, 2.879], [7.144, 5.881, 2.502], [7.663, 3.982, 6.697], [7.391, 3.902, 9.355], [4.243, 0.964, 4.967], [3.222, 3.105, 3.951], [1.117, 0.618, 9.96], [7.925, 7.196, 10.136], [1.343, 10.437, 4.693], [4.052, 4.703, 5.879], [1.409, 6.305, 7.443], [1.478, 5.162, 4.652], [8.802, 2.004, 7.964], [0.323, 6.635, 10.108], [10.258, 10.182, 1.569], [3.634, 0.697, 8.098], [2.826, 5.705, 9.774], [9.33, 4.581, 0.52], [4.109, 8.667, 6.381], [3.676, 8.738, 3.797], [4.482, 1.132, 2.283], [9.96, 1.976, 0.923], [1.137, 0.158, 7.406], [1.048, 3.825, 10.193], [8.139, 5.881, 4.85], [2.046, 3.597, 7.861], [5.823, 1.343, 9.827], [4.365, 4.057, 8.758], [3.493, 10.599, 0.106], [6.37, 0.514, 7.082], [4.784, 6.586, 8.138], [0.014, 7.656, 5.153], [5.836, 9.682, 1.263], [5.592, 7.068, 4.826], [0.661, 3.761, 2.263], [3.433, 2.67, 0.218], [8.132, 8.59, 7.618], [2.069, 1.065, 2.016], [1.511, 7.269, 2.658], [9.731, 4.518, 8.231], [3.694, 7.818, 0.938], [5.739, 3.495, 2.743], [8.16, 8.849, 2.901], [9.396, 0.189, 5.768], [7.483, 1.156, 1.526]], "Si": [[9.855, 3.498, 1.651], [4.827, 8.455, 4.955], [8.298, 3.545, 8.097], [3.435, 1.279, 1.052], [8.445, 5.284, 3.353]]}}, "structure_relaxed_by_dft": {"cubic_cell_side_angstrom": 10.634, "positions_angstrom": {"Al": [[5.427, 5.17, 2.141], [4.622, 5.643, 9.627], [7.44, 8.614, 9.242], [8.95, 0.442, 0.767], [10.42, 4.982, 9.798], [4.787, 2.221, 3.665], [5.284, 0.343, 8.477], [6.602, 0.15, 0.181], [0.443, 0.757, 5.873], [5.899, 0.509, 5.417], [1.715, 7.025, 9.071], [4.295, 8.292, 8.122], [4.508, 9.127, 0.234], [7.199, 2.485, 2.751], [2.707, 3.708, 9.505], [0.546, 6.529, 3.908], [3.28, 4.85, 4.323], [3.261, 7.469, 2.575], [0.745, 0.761, 0.969], [2.255, 10.435, 8.837]], "Ca": [[9.391, 7.936, 1.01], [10.011, 9.518, 3.915], [1.744, 8.704, 6.32], [3.186, 2.278, 6.47], [0.331, 2.14, 8.502], [8.659, 2.371, 5.428], [6.055, 5.444, 6.324], [9.331, 6.941, 6.813], [1.967, 5.355, 1.263]], "Mg": [[6.746, 10.241, 2.908], [5.606, 3.229, 10.035], [0.781, 4.444, 6.572], [3.207, 5.29, 7.478], [1.238, 3.124, 3.965], [7.227, 7.468, 3.84], [7.483, 5.405, 0.052], [2.963, 0.057, 3.671], [8.347, 10.616, 7.477]], "N": [[3.867, 5.773, 2.891], [5.518, 9.199, 9.198], [0.461, 2.573, 5.726], [8.167, 10.132, 10.096], [2.556, 8.598, 8.71], [8.678, 3.583, 2.933], [6.686, 1.535, 4.175], [5.546, 5.089, 0.37]], "O": [[6.023, 9.532, 4.67], [9.775, 6.108, 2.878], [7.145, 5.876, 2.516], [7.595, 3.923, 6.724], [7.396, 3.854, 9.399], [4.24, 0.963, 4.963], [3.22, 3.099, 3.951], [1.134, 0.638, 9.947], [7.93, 7.168, 10.1], [1.347, 10.435, 4.688], [4.033, 4.689, 5.879], [1.366, 6.306, 7.436], [1.475, 5.165, 4.648], [8.807, 1.974, 7.961], [0.325, 6.633, 10.105], [10.26, 10.178, 1.564], [3.628, 0.704, 8.089], [2.825, 5.693, 9.72], [9.33, 4.589, 0.52], [4.114, 8.677, 6.384], [3.676, 8.724, 3.806], [4.488, 1.15, 2.273], [9.956, 1.971, 0.934], [1.118, 0.152, 7.399], [1.042, 3.83, 10.175], [8.165, 5.845, 4.87], [2.043, 3.602, 7.845], [5.82, 1.335, 9.832], [4.372, 4.04, 8.742], [3.496, 10.593, 0.1], [6.366, 0.516, 7.086], [4.785, 6.582, 8.116], [0.022, 7.658, 5.144], [5.814, 9.671, 1.277], [5.617, 7.068, 4.85], [0.678, 3.766, 2.256], [3.42, 2.678, 0.211], [8.151, 8.605, 7.617], [2.071, 1.061, 2.014], [1.5, 7.276, 2.652], [9.704, 4.494, 8.218], [3.659, 7.821, 0.932], [5.74, 3.505, 2.747], [8.158, 8.847, 2.905], [9.386, 0.195, 5.732], [7.483, 1.148, 1.542]], "Si": [[9.86, 3.501, 1.644], [4.834, 8.45, 4.959], [8.274, 3.509, 8.114], [3.435, 1.283, 1.047], [8.452, 5.27, 3.355]]}}, "run_times": ["melt and quench on the learned potential PET-MAD-S 1.6 (with VASP's single points, to correct its pressure), 6 runs (95 to 102 atoms): 4,323 to 6,095 s each on 4 vCPUs (AMD EPYC, Intel Xeon).", "r²SCAN+rVV10 relaxation in VASP, 6 runs (95 to 102 atoms): 205 to 698 s each on 16 vCPUs (AMD EPYC, Intel Xeon).", "r²SCAN response to a field in VASP, 4 runs (95 to 102 atoms): 683 to 1,395 s each on 16 vCPUs (AMD EPYC, Intel Xeon).", "r²SCAN+rVV10 force constants in VASP, 4 runs (95 to 102 atoms): 555 to 884 s each on 16 vCPUs (AMD EPYC).", "r²SCAN+rVV10 elastic constants in VASP, 6 runs (95 to 102 atoms): 681 to 1,370 s each on 16 vCPUs (AMD EPYC, Intel Xeon).", "HSE06 levels in VASP, 4 runs (95 to 102 atoms): 136 to 238 s each on 16 vCPUs (AMD EPYC, Intel Xeon).", "r²SCAN optical spectrum in VASP, 4 runs (95 to 102 atoms): 376 to 696 s each on 16 vCPUs (AMD EPYC, Intel Xeon)."]}